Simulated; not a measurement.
{"formula": "KBr", "space_group": "Fm-3m", "property": "relaxed structure and ground state", "method": {"name": "r²SCAN0", "program": "dft", "in_general": "The crystal is relaxed with density functional theory in a plane-wave PAW code, using r²SCAN0, a hybrid of r²SCAN with a quarter of exact exchange, with spin. DFT starts from a learned potential's guess (PET-MAD or PET-OMat) where that lies near the starting structure, and from the starting structure too where the guess goes far. A few collinear magnetic orders are tried wherever a moment survives, and the relaxation keeps the starting symmetry unless such an order lowers it. All this is at 0 K, for perfectly ordered crystals, without zero-point energy, spin–orbit coupling, a Hubbard U or long-range dispersion forces. Here r²SCAN relaxes each crystal first and searches its magnetic orders. r²SCAN0 then relaxes it again on a coarser k-mesh, and its energy is corrected to the usual mesh by the change that r²SCAN shows between the two. In HSE06, where we tested it, that leaves an error of about 2 meV per atom in an insulator, and up to 20 in a metal. Where both functionals give a crystal no moments and a gap of over 0.15 eV, and r²SCAN shows that the coarser mesh displaces its structure, that is corrected in the same way."}, "values": {"volume_Å3_per_atom": 35.9, "density_g_per_cm3": 2.75, "formation_energy_eV_per_atom": -2.046, "band_gap_eV": 6.65, "least_direct_gap_eV": 6.65, "magnetic_order": "none"}, "structure": {"cell": {"a": 6.598}, "sites": [["K", "4a", 0, 0, 0], ["Br", "4b", 0.5, 0.5, 0.5]], "relaxed_in": "r²SCAN0", "starting_structure": "a measured one from the Crystallography Open Database", "before_relaxation": {"space_group": "Fm-3m", "cell": {"a": 6.585}, "sites": [["K", "4a", 0, 0, 0], ["Br", "4b", 0.5, 0.5, 0.5]]}}, "measured": ["Measured at an unlisted temperature: a = 6.600 Å (Wyckoff, Crystal Structures, volume 1, 1963; COD 9008650). The relaxed volume is 0.1% smaller.", "The calculation began from the structure of COD 9009734 (the Crystallography Open Database).", "That cell is probably in kX units, and so 0.2% too short, which makes its volume 0.6% too small."], "notes_on_the_results": {"notes": ["Relaxed KBr: space group Fm-3m, 2 atoms in the primitive cell, 35.90 Å³ per atom, 2.75 g/cm³", "Neighbours: K has 6 Br at 3.30 Å [KBr₆ octahedron]. Br has 6 K at 3.30 Å.", "Formation energy: −2.046 eV per atom, from bcc K (space group Im-3m) and solid Br₂ (space group Cmce).", "Magnetism: no moments.", "r²SCAN had relaxed the crystal to 36.09 Å³ per atom.", "Band gap (r²SCAN0): 6.65 eV, direct, at Γ. On this structure r²SCAN's gap is 5.08 eV, and direct."]}, "run_times": {"this_calculation": ["r²SCAN single point, 3 runs (2 atoms): from 1 s (5×5×5 k-mesh, spin-polarised) to 1 s (4×4×4 k-mesh) on 4 vCPUs, summing to 3 s.", "r²SCAN relaxation, 2 runs (2 atoms): 2 s (5×5×5 k-mesh, 4 steps) and 2 s (8×8×8 k-mesh, 2 steps) on 4 vCPUs.", "r²SCAN0 relaxation (2 atoms, 4×4×4 k-mesh, 4 steps): 8 s on 16 vCPUs (Intel Xeon).", "r²SCAN single point with band energies, 2 runs (2 atoms, 5×5×5 k-mesh): 1 s (bands at 2 k-points) and 2 s (bands at 47 k-points) on 4 vCPUs (Intel Xeon).", "r²SCAN0 single point (2 atoms, 4×4×4 k-mesh): 6 s on 16 vCPUs (Intel Xeon).", "Together these used 4.4 vCPU-minutes."]}}